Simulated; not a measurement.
{"film": "Ir", "face": "Ir(100)", "precursor": "IrCp(CO)2", "co_reactants": ["H2O"], "abbreviations": {"CpH": "cyclopentadiene, C5H6", "Cp": "cyclopentadienyl, C5H5"}, "about": "A calculated cycle of thermal atomic layer deposition (ALD), in growth on one face of the film itself, so it says nothing of nucleation on another material. Its values are calculated, and use a measurement only where they say so. The precursor and the process may never have been tried, and volatility wasn't calculated. * marks an adsorbed species, (g) a gas and (s) a solid. Formulas show which atoms are joined, and no multiple bonds.", "caveat": "In rev-vdW-DF2's tests of this slab with Cl, CO and an adatom, a finer k-mesh than the energies' moved an energy of adsorption by up to 0.009 eV (0.5%), a wider cell (where the site was the same) by 0.02 eV (0.9%), and more held layers by 0.06 eV (3.3%), where the percentages are of those energies' mean size. This face is as it was cut. A real clean Ir(100) takes on a denser, nearly hexagonal top layer, which many adsorbates undo, and which wasn't calculated.", "series": ["Thermal ALD on Ir(100) with H2O, in which the metal's precursor changes", "Thermal ALD on Ir(100) from IrCp(CO)2, in which the co-reactant changes", "Thermal ALD from IrCp(CO)2 and H2O, in which the film or its face changes"], "conditions": "IrCp(CO)2 at 10 Pa for 2 s, then H2O at 100 Pa for 10 s, each followed by 5 s in vacuum.", "method": {"slab": "The slab was cut from the crystal at rev-vdW-DF2's lattice (a = 3.859 Å), and is 7.7 Å thick, with its lowest 60% of atoms held. In rev-vdW-DF2 its surface energy is 22% above that of the lowest face that was tried, (111).", "dft": "Plane-wave PAW DFT in our DFT code. Each adsorbed fragment and each step was calculated alone on a slab about 11 to 14 Å wide. Learned potentials proposed poses and paths, and rev-vdW-DF2 gave the structures and the adsorbates' harmonic vibrations. r²SCAN+rVV10, optB88-vdW and RPBE are single points on those. optB88-vdW is close kin to rev-vdW-DF2, so their agreement shows little. RPBE has no dispersion, and can leave a molecule unbound on those structures, which acts as a false barrier to its landing, so its kinetics means little for bulky precursors.", "network": "The steps were listed by rule: the loss of each ligand, the scissions of small fragments, chosen transfers of H and of ligands, and the ways to volatile products. A step outside that list may be faster. A metal complex or silane that any of our cycles doses is taken only in the pose in which it lands, even where a step makes it on the face. Some have a form that is lower by 0.2 to about 2 eV, so such a step can be far too slow. A larger ligand breaks down only by the one or two routes that a rough search with the learned potential PET-MAD found easiest, and takes H in one order. That choice matters: for one Ru precursor, adding other cycles' carbon fragments cut the growth 7 to 600 times, and the precursor's own deposition thousands of times.", "rates": "Harmonic transition-state theory, on the adsorbates' own modes less a saddle's lowest, with those under 50 cm⁻¹ raised to that, and ideal gases with their full entropy. There's no tunnelling, and equivalent paths count once. Diffusion and a molecule's landing in its adsorbed state are assumed to have no barrier. An atom joins or leaves a solid, with no barrier, as a bare adatom. On a flat face a lone one usually lies well above the solid, so the last ligand may leave more easily at a real step or island. A metal atom can also do so with one of the face's O, as at a kink, and in a further run with one halogen. Either can give etching, which may or may not be real. Where DFT's layers of a compound film's own elements, or of Al or Zn, gather into islands, atoms also pass straight between those and the solids, which can speed etching as well as growth, though a step's values are a lone adatom's. Other atoms first have to leave theirs.", "simulation": "Our own mean-field rate equations, with 15 sites a nm² and nothing fitted to measurements, ran from the clean face for up to 100 cycles. Residues can go on building up for thousands, so even a growth that isn't marked as still changing may later fall, or stop. By-products never return, one with a metal, Si or B but no C or H leaves no faster than its vapour pressure in that functional allows (where it isn't also a reactant, and the calculated solids and 100 Pa of O2 can make it up; RPBE's is often many powers of ten above the others', and can give false etching), and the face keeps its structure. In a cycle, residues stay on top and block the face, and a solid that their chemical potentials favour is only noted. The precursor was also run by itself, on the steps that all its cycles on this face share, and once more with its metal's carbides, nitrides, oxides and phosphides free to grow and one atomic layer of the film within reach. Any carbon of its own can also become graphite, with no barrier, in a third such run, and in no other. In those three its own O, and its N except on a nitride, are crowded as its other fragments are. No other solid has a surface of its own, so the model can miss the growth of an oxide that ends a real window. The cycles ended sooner only where they repeated exactly, or were very slow to integrate. Any others are marked as still changing if their deposit varied by over 5% plus 0.005 atoms a nm² in the last 30, unless they swing. A swing's mean can depend on the time steps. Bare foreign adatoms that are under 1e-20 a site name no solid, unless the face also holds islands of them, or bare carbon chains.", "crowding": "A fragment's binding weakens as in DFT's layers of it, or of one with the same two or more atoms other than H, and steeply beyond the densest, which a small cell can make too sharp for a large ligand. Any other, and NH3, is raised by the layer's spreading pressure times its van der Waals footprint, and if it's volatile by at most its binding. Any attraction in DFT's layers is left out, unless single atoms gather into islands. A gas with a calculated vapour pressure counts as volatile above 1e-4 Pa, a sharp switch that can itself start or stop the growth. Only this cycle's own layers lend their curves, so another cycle on this face may crowd the same fragment differently. A molecule that may lie on top of the layer takes almost no room, so one that evaporates slowly can pile up past a layer. A metal complex's saddle is raised as its reactants are, and any other by the mean of its two sides. There are no hydrogen bonds between unlike species, so NH3 and H2O are hindered too much. In 5678 of our rev-vdW-DF2 calculations of a fragment or a saddle in a layer of another, made after this rule was chosen, the mean rise was 0.52 eV, and 0.80 eV by this rule, whose mean error was 0.50 eV (77% of the rises' mean size). 40% of those layers were of O, CO, Cl or F, and 75% on pure metals. A full layer can jam, since a step's products need their whole size in it, which can give a false lack of growth. Growth can be very sensitive to those sizes: making one residue 7% smaller cut one cycle's a hundredfold, and giving fragments that differ only in H their own sizes, in place of one, moved some onsets by over 200 K, in several functionals alike. The model also assumes that H crowds only H, that bare metal atoms crowd only each other, that a co-reactant's own O, N, halogen, Si, B, Al or Zn species crowd only each other (but for O beside a halide or oxide precursor), and that all the rest crowd each other. In DFT's layers those groups do crowd each other. The assumption stands in for a real layer's defects and for reactions on top of it, so the groups' amounts can add up to more than a real face holds. One further run has a single group. Where a layer was calculated in two cells, and its lone fragment binds more strongly in the wider one than in the narrower, that gain is left out, as is any smaller repulsion."}, "checks_against_measurements": ["This model missed our pass mark against published processes (70% of each outcome right, and temperatures within 50 K, better than guessing their median and 75% in order). So did an earlier version, whose cases guided its changes. It ran at its own doses, on flat faces, and is fitted to no case, but wasn't built blind to any. Growth counted, self-limited or not, at any temperature that the paper tried, unless one foreign solid stayed favoured. The figures are rev-vdW-DF2's. Its new cases are too few for a pass. Of 6 processes that grew the metal, it grew it in 3, but all of those are just old cases with one more dose. In 6 that grew an oxide or a nitride, it grew no metal, but nothing else either. For 7 precursors, its temperatures of decomposition were a mean 219 K from the published ones (42% of the absolute temperature; +162 K with its sign), or 120 K (23%; +40 K) if their carbon can become graphite, against 85 K for guessing their median. Many of the published ones are only upper bounds, and one is disputed. On the old cases, which are no test of the changes, it grew the metal in 19 of the 24 that did (RPBE in 4, and rev-vdW-DF2 in 2 if every adsorbate crowds every other), and wrongly in 3 of the 11 that didn't. It was off by 78 K (16%; +58 K) in 18 lowest reported temperatures of growth, against 47 K for guessing, and by 267 K (50%; +255 K) in 8 of decomposition, or 126 K (24%; +37 K) with graphite, against 86 K. Temperatures outside 50 to 650 °C count as those ends, and without graphite 9 of the 15 precursors didn't decompose below 650 °C. Most of the processes that grew the metal burn the ligands of Ru, Rh or Ir, and none confirms the model's growth from a chloride, or of a silicide or an aluminide.", "The model also missed our pass mark on published processes for Co, Cu, Ni, Pt, W and four nitrides, with no silicide or aluminide among them. They were listed beforehand, but the model was then changed after runs on closely related cycles, and a few weren't calculated. In rev-vdW-DF2 it grew the metal in 13 of 15 that did (7 if every adsorbate crowds every other, and 4 in RPBE), though two of those were only a Cu precursor's own decomposition. The count stayed at 13 until more of nitrogen's steps were added, which made it 14, but that came after these results had been seen, so the gain is no test. It grew the metal in just 2 of 12 more that had been set aside as poorer tests. It grew a conducting nitride in 2 of 10 that did, and only from 450 °C. Of 28 that gave an oxide, another nitride or nothing, it wrongly grew the conductor in 11 (4 with that crowding), and nothing in 14. With O₂ or O₃ as the only co-reactant, all 12 processes of Co, Cu, Ni and W really gave oxides, but it gave the metal in 7. It was off by a mean 122 K (23% of the absolute temperature; +89 K with its sign) in 11 lowest reported temperatures of growth, most of all on the nitrides, against 79 K for guessing their median. In 11 temperatures of decomposition, many only bounds and none on Cu or Ni, it was off by 264 K (51%; +264 K), or 135 K (26%; +84 K) with graphite, against 66 K. Those figures count as 650 °C the 2 that didn't grow below that, and the 7 that didn't decompose (1 with graphite).", "Against the tabulated enthalpies of 26 whole reactions of 12 precursors (halides, carbonyls and RuO₄), for each molecule of precursor, the mean absolute error was 1.57 eV (47% of the mean size) in rev-vdW-DF2, 1.59 (47%) in r²SCAN+rVV10, 1.94 (57%) in optB88-vdW and 1.76 (52%) in RPBE. Every one was too far uphill in every method, so the methods' spread doesn't show this error. VASP repeated three of them in all but RPBE, and was a further 0.05 to 0.36 eV uphill (2% to 13% of the error). In rev-vdW-DF2, 93 differences between them of over 0.3 eV (5.1 on average) were 15% off, and 95% had the right sign. So rev-vdW-DF2 missed our pass mark (0.5 eV and 15%). For 3 that burn two precursors' ligands, the mean absolute error was 5.53 eV (8.9% of the mean size) in rev-vdW-DF2, 4.46 (7.1%) in r²SCAN+rVV10, 5.67 (9.1%) in optB88-vdW and 4.88 (7.8%) in RPBE. So rev-vdW-DF2 missed our pass mark (the same).", "Against 15 barriers of small molecules on Ru, Rh, Ir and NiAl, derived from measurements (three are those of functionals that match molecular beams, one of them RPBE), the mean absolute error was 0.41 eV (46% of the mean size) in rev-vdW-DF2, 0.50 (55%) in r²SCAN+rVV10, 0.35 (39%) in optB88-vdW and 0.16 (18%) in RPBE. On average rev-vdW-DF2 put the 7 from the gas 0.56 eV (77%) too low, the 5 splittings on the surface 0.29 eV (31%) too low and the 3 recombinations 0.28 eV (22%) too high. In rev-vdW-DF2, 29 differences between them of over 0.2 eV (0.87 on average) were 58% off, and 86% had the right sign. So rev-vdW-DF2 missed our pass mark (0.2 eV and 25%, with differences under 50% off and 85% right in sign). RPBE met it. Trends between faces are barely tested. No measured case had a halogen, a precursor or a large ligand, or was on Mo or a silicide.", "Against 9 binding energies of H, O and small molecules on Ru, Rh and Ir, derived from measurements, the mean absolute error was 0.33 eV (29% of the mean size) in rev-vdW-DF2, 0.49 (43%) in r²SCAN+rVV10, 0.33 (29%) in optB88-vdW and 0.29 (25%) in RPBE. In rev-vdW-DF2, all of them were too strong. RPBE's error is mostly that of NH₃ and two alkanes, which it binds too weakly or not at all. In rev-vdW-DF2, 7 differences between them of over 0.2 eV (0.61 on average) were 25% off, and 100% had the right sign. So rev-vdW-DF2 missed our pass mark (0.2 eV and 25%, with differences under 50% off and 85% right in sign). Trends between faces are barely tested. No measured case had a halogen, a precursor or a large ligand, or was on Mo or a compound."], "this_network": {"fragments": 70, "steps": {"with a saddle": 92, "with no saddle on their lowest proposed path": 2, "with an estimated top": 3, "dropped, since a fragment of theirs falls apart by itself": 1, "left out for want of a value": 1}, "layers": 12, "left_out": ["C2H5* → CH3* + CH2*"]}, "how_steps_are_given": "Each functional's list is the reaction energy and the barrier (electronic, in eV), and log10 of the rate constant per second at 200, 300 and 400 °C. All are for the bare face, and count from reactants that lie apart, so crowding changes them. A rate is the constant times each reactant's coverage, and a landing's is for one site at its dose's pressure. The bonds and the prefactor are rev-vdW-DF2's, and the prefactor goes with the electronic barrier at 300 °C. The lists of fastest steps rank only scissions, chosen transfers and desorption, and not additions or most other reverse steps, which may be faster.", "cycle": {"simulation": "rev-vdW-DF2's at 325 °C", "outcome": "self-limited growth", "its last cycle's balance for each Ir atom, to two figures, without traces but with side reactions, which an endless supply of gas can make huge": "IrCp(CO)2(g) + 12 H2O(g) → Ir(s) + 6.7 CO2(g) + 0.085 C2H2(g) + 0.06 CO(g) + 14 H2(g)", "route": "One closed route along that cycle's net flows, for one unit of Ir. Others run beside it, so its net reaction needn't be the balance.", "net": {"reaction": "IrCp(CO)2(g) + 12 H2O(g) → Ir(s) + 7 CO2(g) + 29/2 H2(g)", "electronic energy, and free energy at 200, 300 and 400 °C with each gas at 1 bar, in eV": {"rev-vdW-DF2": [3.55, -3.01, -3.85, -4.74], "r²SCAN+rVV10": [4.65, -1.9, -2.75, -3.63], "optB88-vdW": [2.98, -3.58, -4.42, -5.31], "RPBE": [3.43, -3.12, -3.97, -4.85]}, "agreement": "The functionals agree on the sign at 300 °C, where they differ by up to 1.67 eV, or 45% of its mean size.", "by_other_methods": {"about": "Enthalpy at 298 K, partly from measurement. The gases and the solid's free atoms are in each method, in Gaussians, with rev-vdW-DF2's vibrations. The atoms condense by their elements' measured enthalpies of sublimation (CRC Handbook, 2000), and a compound forms from its elements in rev-vdW-DF2. It has no spin–orbit coupling, whose lowering of a heavy atom would put deposition further downhill. No rate or simulation uses it. Against the tabulated enthalpies of 12 reductions of gaseous halides and oxides by H₂, the mean absolute error was 0.46 eV (20% of the mean size) in ωB97M-V, 0.55 (23%) in ωB97M(2) and 0.35 (15%) in CCSD(T). So ωB97M-V missed our pass mark (0.5 eV and 15%). On the 26 reactions by which the slabs' methods were checked, the mean absolute error was 0.72 eV (21% of the mean size) in ωB97M-V, 0.85 (25%) in ωB97M(2) and 0.32 (9.4%) in CCSD(T). On the 3 that burn ligands, the mean absolute error was 1.68 eV (2.7% of the mean size) in ωB97M-V, 1.68 (2.7%) in ωB97M(2) and 0.32 (2.1%) in CCSD(T) (on the 1 that gave a value). No scored case had Rh or Ir.", "enthalpy_at_25_°C_eV": {"CCSD(T)": 3.81, "ωB97M-V": 3.49, "ωB97M(2)": 3.85}}}, "doses": [{"dose": "IrCp(CO)2", "sum": "IrCp(CO)2(g) + 2 O* → Ir(s) + CCHCHCHC* + 2 CO2(g) + H2(g)", "steps": [{"step": "IrCp(CO)2(g) → IrCp(CO)2*", "rev-vdW-DF2": [-4.7, 0.0, 3.7, 3.6, 3.6], "r²SCAN+rVV10": [-5.28, 0.0, 3.7, 3.6, 3.6], "optB88-vdW": [-4.53, 0.0, 3.7, 3.6, 3.6], "RPBE": [-2.49, 0.0, 3.7, 3.6, 3.6]}, {"step": "IrCp(CO)2* → Ir(Cp)* + 2 CO*, with no saddle by assumption", "note": "Many starts of IrCp(CO)2* fell apart as they relaxed on the learned potential PET-MAD, so the simulation lets it split and rejoin with no saddle, beside any path that has one. DFT didn't test that.", "reaction_energy_eV": {"rev-vdW-DF2": -0.73, "r²SCAN+rVV10": -0.84, "optB88-vdW": -0.86, "RPBE": -1.46}}, {"step": "Ir(Cp)* → Ir(cyclo[CCHCHCHCH])* + H*", "rev-vdW-DF2": [0.17, 1.31, 0.0, 2.1, 3.6], "r²SCAN+rVV10": [0.06, 1.29, 0.2, 2.3, 3.7], "optB88-vdW": [0.31, 1.46, -1.6, 0.8, 2.4], "RPBE": [0.92, 1.86, -5.9, -2.8, -0.6], "bonds_at_the_saddle": "C–H 1.51 Å", "log10_prefactor": 13.6}, {"step": "Ir(cyclo[CCHCHCHCH])* → Ir* + cyclo[CCHCHCHCH]*", "rev-vdW-DF2": [0.23, 0.52, 7.5, 8.5, 9.2], "r²SCAN+rVV10": [0.31, 0.62, 6.4, 7.6, 8.4], "optB88-vdW": [0.17, 0.48, 8.0, 8.8, 9.5], "RPBE": [0.14, 0.48, 7.9, 8.8, 9.4], "bonds_at_the_saddle": "Ir–C 2.82 Å", "log10_prefactor": 13.1}, {"step": "cyclo[CCHCHCHCH]* → cyclo[CCCHCHCH]* + H*", "rev-vdW-DF2": [-0.08, 0.54, 8.5, 9.3, 9.9], "r²SCAN+rVV10": [-0.18, 0.5, 8.9, 9.7, 10.2], "optB88-vdW": [-0.03, 0.6, 7.8, 8.8, 9.4], "RPBE": [-0.08, 0.54, 8.4, 9.3, 9.9], "bonds_at_the_saddle": "C–H 1.51 Å", "log10_prefactor": 14.1}, {"step": "cyclo[CCCHCHCH]* → CCHCHCHC*", "rev-vdW-DF2": [-0.36, 0.94, 4.6, 6.3, 7.5], "r²SCAN+rVV10": [-0.5, 1.04, 3.5, 5.4, 6.8], "optB88-vdW": [-0.32, 0.83, 5.8, 7.3, 8.3], "RPBE": [-0.27, 0.72, 6.9, 8.2, 9.1], "bonds_at_the_saddle": "C–C 2.06 Å", "log10_prefactor": 14.5}, {"step": "CO* + O* → CO2*", "times": "2", "rev-vdW-DF2": [0.86, 0.95, 2.3, 4.0, 5.2], "r²SCAN+rVV10": [0.84, 1.04, 1.4, 3.3, 4.6], "optB88-vdW": [0.95, 1.0, 1.4, 3.2, 4.5], "RPBE": [1.14, 1.14, -0.6, 1.6, 3.1], "bonds_at_the_saddle": "C–O 1.71 Å", "log10_prefactor": 12.4}, {"step": "CO2* → CO2(g)", "times": "2", "rev-vdW-DF2": [0.3, 0.3, 13.0, 13.1, 13.1], "r²SCAN+rVV10": [0.59, 0.59, 10.5, 11.6, 12.3], "optB88-vdW": [0.24, 0.24, 13.0, 13.1, 13.1], "RPBE": [-0.64, 0.0, 13.0, 13.1, 13.1], "log10_prefactor": 15.7}, {"step": "2 H* → H2*, with no saddle by assumption", "note": "Many starts of H2* fell apart as they relaxed on the learned potential PET-MAD, so the simulation lets it split and rejoin with no saddle, beside any path that has one. DFT didn't test that.", "reaction_energy_eV": {"rev-vdW-DF2": 1.24, "r²SCAN+rVV10": 1.51, "optB88-vdW": 1.13, "RPBE": 1.04}}, {"step": "H2* → H2(g)", "rev-vdW-DF2": [0.05, 0.05, 11.7, 11.6, 11.6], "r²SCAN+rVV10": [0.07, 0.07, 11.5, 11.5, 11.4], "optB88-vdW": [0.06, 0.06, 11.5, 11.5, 11.5], "RPBE": [-0.03, 0.0, 12.6, 12.3, 12.2], "log10_prefactor": 12.1}, {"step": "Ir* → Ir(s)", "reaction_energy_eV": {"rev-vdW-DF2": -0.85, "r²SCAN+rVV10": -0.91, "optB88-vdW": -0.74, "RPBE": -0.7}}]}, {"dose": "H2O", "sum": "CCHCHCHC* + 12 H2O(g) → 5 CO2(g) + 27/2 H2(g) + 2 O*", "steps": [{"step": "CCHCHCHC* → CHCHC* + CHC*", "rev-vdW-DF2": [-0.04, 1.18, 1.4, 3.5, 4.9], "r²SCAN+rVV10": [-0.09, 1.25, 0.6, 2.8, 4.4], "optB88-vdW": [-0.02, 1.2, 1.1, 3.3, 4.8], "RPBE": [-0.06, 1.2, 1.2, 3.3, 4.8], "bonds_at_the_saddle": "C–C 2.04 Å", "log10_prefactor": 13.9}, {"step": "CHCHC* → CHC* + CH*", "rev-vdW-DF2": [-0.79, 1.01, 3.0, 4.8, 6.1], "r²SCAN+rVV10": [-0.9, 0.97, 3.4, 5.1, 6.3], "optB88-vdW": [-0.67, 1.04, 2.7, 4.5, 5.8], "RPBE": [-0.76, 1.05, 2.6, 4.5, 5.8], "bonds_at_the_saddle": "C–C 1.99 Å", "log10_prefactor": 13.7}, {"step": "H2O(g) → H2O*", "times": "12", "rev-vdW-DF2": [-0.56, 0.0, 5.3, 5.2, 5.2], "r²SCAN+rVV10": [-0.72, 0.0, 5.3, 5.2, 5.2], "optB88-vdW": [-0.56, 0.0, 5.3, 5.2, 5.2], "RPBE": [-0.14, 0.0, 4.3, 4.3, 4.3]}, {"step": "CO2* → CO2(g)", "times": "5", "values": "as above"}, {"step": "C2H2* → 2 CH*", "times": "2", "rev-vdW-DF2": [-0.46, 1.28, 0.3, 2.6, 4.2], "r²SCAN+rVV10": [-0.61, 1.28, 0.4, 2.7, 4.3], "optB88-vdW": [-0.34, 1.27, 0.4, 2.7, 4.3], "RPBE": [-0.44, 1.28, 0.3, 2.6, 4.2], "bonds_at_the_saddle": "C–C 2.02 Å", "log10_prefactor": 13.9}, {"step": "HCO* → CO* + H*", "times": "5", "rev-vdW-DF2": [-0.87, 0.71, 7.1, 8.4, 9.3], "r²SCAN+rVV10": [-0.95, 0.84, 5.7, 7.2, 8.3], "optB88-vdW": [-0.91, 0.65, 7.7, 8.9, 9.7], "RPBE": [-1.19, 0.41, 10.3, 11.0, 11.5], "bonds_at_the_saddle": "C–H 1.17 Å", "log10_prefactor": 14.6}, {"step": "CHC* + H* → C2H2*", "times": "2", "rev-vdW-DF2": [-0.21, 0.73, 5.1, 6.5, 7.4], "r²SCAN+rVV10": [-0.11, 0.81, 4.2, 5.8, 6.8], "optB88-vdW": [-0.27, 0.73, 5.1, 6.5, 7.4], "RPBE": [-0.26, 0.72, 5.2, 6.6, 7.5], "bonds_at_the_saddle": "C–H 1.47 Å", "log10_prefactor": 12.9}, {"step": "2 H* → H2*, with no saddle by assumption", "times": "27/2", "values": "as above"}, {"step": "H2* → H2(g)", "times": "27/2", "values": "as above"}, {"step": "CO* + O* → CO2*", "times": "5", "values": "as above"}, {"step": "H2O* + O* → 2 OH*", "times": "12", "rev-vdW-DF2": [-0.47, 0.0, 13.0, 13.1, 13.1], "r²SCAN+rVV10": [-0.59, 0.0, 13.0, 13.1, 13.1], "optB88-vdW": [-0.47, 0.0, 13.0, 13.1, 13.0], "RPBE": [-0.35, 0.0, 12.8, 12.4, 12.2], "bonds_at_the_saddle": "O–H 1.22 Å, H–O 1.22 Å", "log10_prefactor": 13.1}, {"step": "OH* → H* + O*", "times": "24", "rev-vdW-DF2": [0.02, 0.84, 6.2, 7.4, 8.3], "r²SCAN+rVV10": [0.02, 0.94, 5.1, 6.5, 7.5], "optB88-vdW": [0.04, 0.9, 5.6, 6.9, 7.9], "RPBE": [0.07, 0.91, 5.4, 6.8, 7.7], "bonds_at_the_saddle": "O–H 1.40 Å", "log10_prefactor": 14.8}, {"step": "CH* + O* → HCO*", "times": "5", "rev-vdW-DF2": [0.26, 0.91, 2.9, 4.6, 5.8], "r²SCAN+rVV10": [0.32, 1.0, 1.9, 3.8, 5.1], "optB88-vdW": [0.23, 0.84, 3.7, 5.2, 6.3], "RPBE": [0.28, 0.93, 2.7, 4.4, 5.7], "bonds_at_the_saddle": "C–O 1.99 Å", "log10_prefactor": 12.6}]}]}, "competing_reactions": {"fastest_steps_of_each_reactant_and_ligand": {"IrCp(CO)2*": [{"step": "IrCp(CO)2* → Ir(Cp)* + 2 CO*, with no saddle by assumption", "values": "as above"}, {"step": "IrCp(CO)2* → IrCp(CO)* + CO*", "note": "Its lowest proposed path had no saddle. Any further barrier is the height of a pose on that path over the lowest one.", "rev-vdW-DF2": [-0.41, 0.11, 11.6, 11.8, 12.0], "r²SCAN+rVV10": [-0.47, 0.06, 12.1, 12.2, 12.3], "optB88-vdW": [-0.45, 0.1, 11.7, 11.9, 12.1], "RPBE": [-0.52, 0.11, 11.6, 11.8, 11.9], "log10_prefactor": 12.8}, {"step": "IrCp(CO)2* → Ir(cyclo[CCHCHCHCH])(CO)2* + H*", "rev-vdW-DF2": [-0.59, 0.69, 6.8, 7.9, 8.7], "r²SCAN+rVV10": [-0.71, 0.6, 7.7, 8.6, 9.3], "optB88-vdW": [-0.55, 0.77, 5.9, 7.2, 8.1], "RPBE": [-0.56, 0.7, 6.7, 7.8, 8.6], "bonds_at_the_saddle": "C–H 1.37 Å", "log10_prefactor": 13.9}, {"step": "IrCp(CO)2* → IrCp(CO)2(g)", "rev-vdW-DF2": [4.7, 4.7, -30.9, -22.2, -16.1], "r²SCAN+rVV10": [5.28, 5.28, -37.2, -27.4, -20.5], "optB88-vdW": [4.53, 4.53, -29.1, -20.7, -14.8], "RPBE": [2.49, 2.49, -7.4, -2.8, 0.4], "log10_prefactor": 19.1}], "H2O*": [{"step": "H2O* + O* → 2 OH*", "values": "as above"}, {"step": "H2O* → H2O(g)", "rev-vdW-DF2": [0.56, 0.56, 9.5, 10.3, 10.9], "r²SCAN+rVV10": [0.72, 0.72, 7.8, 9.0, 9.7], "optB88-vdW": [0.56, 0.56, 9.5, 10.3, 10.9], "RPBE": [0.14, 0.14, 13.0, 13.1, 13.1], "log10_prefactor": 15.3}, {"step": "H2O* → OH* + H*", "rev-vdW-DF2": [-0.44, 0.7, 6.1, 7.1, 7.8], "r²SCAN+rVV10": [-0.57, 0.77, 5.3, 6.5, 7.2], "optB88-vdW": [-0.43, 0.71, 5.9, 7.0, 7.7], "RPBE": [-0.27, 0.77, 5.3, 6.4, 7.2], "bonds_at_the_saddle": "O–H 1.46 Å", "log10_prefactor": 13.2}], "(Cp)*": [{"step": "(Cp)* → CHCHCHCHCH*", "rev-vdW-DF2": [0.34, 0.94, 3.0, 4.7, 5.9], "r²SCAN+rVV10": [0.29, 0.91, 3.4, 5.0, 6.2], "optB88-vdW": [0.36, 0.99, 2.5, 4.3, 5.6], "RPBE": [0.38, 0.98, 2.6, 4.4, 5.6], "bonds_at_the_saddle": "C–C 1.98 Å", "log10_prefactor": 13.0}, {"step": "(Cp)* → cyclo[CCHCHCHCH]* + H*", "rev-vdW-DF2": [0.57, 1.29, 1.0, 3.2, 4.8], "r²SCAN+rVV10": [0.51, 1.31, 0.8, 3.0, 4.6], "optB88-vdW": [0.6, 1.32, 0.7, 2.9, 4.5], "RPBE": [0.62, 1.33, 0.7, 2.9, 4.5], "bonds_at_the_saddle": "C–H 1.62 Å", "log10_prefactor": 14.6}], "CO*": [{"step": "CO* → CO(g)", "rev-vdW-DF2": [2.24, 2.24, -7.5, -3.5, -0.7], "r²SCAN+rVV10": [2.48, 2.48, -10.0, -5.6, -2.5], "optB88-vdW": [2.2, 2.2, -7.1, -3.2, -0.4], "RPBE": [1.87, 1.87, -3.6, -0.3, 2.0], "log10_prefactor": 16.2}, {"step": "CO* → C* + O*", "rev-vdW-DF2": [0.7, 2.12, -10.3, -6.5, -3.8], "r²SCAN+rVV10": [0.64, 2.19, -11.0, -7.1, -4.3], "optB88-vdW": [0.81, 2.15, -10.7, -6.8, -4.0], "RPBE": [1.04, 2.48, -14.2, -9.7, -6.5], "bonds_at_the_saddle": "C–O 2.00 Å", "log10_prefactor": 12.1}]}, "the_precursor_alone": {"about": "One dose and purge of the precursor on the clean face at 400 °C, in rev-vdW-DF2's simulation.", "gases_given_off_less_taken_up_per_nm2": {"CO(g)": 6.9, "H2(g)": 4.3, "IrCp(CO)2(g)": -3.4, "C2H2(g)": 0.56, "CH2CHCCH(g)": 0.024}, "left_on_each_nm2": {"CHCCHC*": 3.6, "C*": 0.97, "C2*": 0.17}, "doubt": "For its gases to leave at 400 °C, the model's crowding has to weaken their binding: C2H2's by at least 1.2 eV. On a real face they may stay, or react in another way.", "one_of_its_routes": "IrCp(CO)2(g) → Ir(s) + 5/4 CHCCHC* + 2 CO(g) + 5/4 H2(g)", "steps": [{"step": "IrCp(CO)2(g) → IrCp(CO)2*", "values": "as above"}, {"step": "IrCp(CO)2* → Ir(Cp)* + 2 CO*, with no saddle by assumption", "values": "as above"}, {"step": "Ir(Cp)* → Ir(cyclo[CCHCHCHCH])* + H*", "values": "as above"}, {"step": "Ir(cyclo[CCHCHCHCH])* → Ir* + cyclo[CCHCHCHCH]*", "values": "as above"}, {"step": "cyclo[CCHCHCHCH]* → cyclo[CCCHCHCH]* + H*", "values": "as above"}, {"step": "cyclo[CCCHCHCH]* → CCHCHCHC*", "values": "as above"}, {"step": "CCHCHCHC* → CHCHC* + CHC*", "values": "as above"}, {"step": "CHCHC* → CHC* + CH*", "values": "as above"}, {"step": "CO* → CO(g)", "times": "2", "values": "as above"}, {"step": "CH* → C* + H*", "times": "1/2", "rev-vdW-DF2": [0.09, 1.03, 3.5, 5.2, 6.5], "r²SCAN+rVV10": [0.01, 1.06, 3.3, 5.0, 6.3], "optB88-vdW": [0.13, 1.09, 2.9, 4.8, 6.1], "RPBE": [0.14, 1.08, 3.0, 4.8, 6.1], "bonds_at_the_saddle": "C–H 1.46 Å", "log10_prefactor": 14.3}, {"step": "CH* + C* → CHC*", "times": "1/2", "rev-vdW-DF2": [0.58, 1.93, -7.6, -4.0, -1.4], "r²SCAN+rVV10": [0.71, 2.06, -8.9, -5.1, -2.4], "optB88-vdW": [0.47, 1.88, -7.0, -3.5, -1.0], "RPBE": [0.56, 1.91, -7.3, -3.8, -1.3], "bonds_at_the_saddle": "C–C 1.95 Å", "log10_prefactor": 13.0}, {"step": "2 CHC* → CHCCHC*", "times": "5/4", "rev-vdW-DF2": [0.23, 1.59, -4.1, -1.1, 1.0], "r²SCAN+rVV10": [0.32, 1.7, -5.3, -2.1, 0.1], "optB88-vdW": [0.22, 1.63, -4.5, -1.5, 0.7], "RPBE": [0.25, 1.61, -4.2, -1.2, 0.9], "bonds_at_the_saddle": "C–C 1.84 Å", "log10_prefactor": 12.9}, {"step": "2 H* → H2*, with no saddle by assumption", "times": "5/4", "values": "as above"}, {"step": "H2* → H2(g)", "times": "5/4", "values": "as above"}, {"step": "Ir* → Ir(s)", "values": "as above"}]}, "by_thermodynamics": {"about": "Each reactant's most favourable overall reaction by itself or with the film, whatever its rate, among the calculated solids and this network's gases, by rev-vdW-DF2's free energy at 300 °C.", "IrCp(CO)2": {"reaction": "IrCp(CO)2(g) → Ir(s) + 19/4 C(s) + CO2(g) + 5/4 CH4(g)", "electronic energy, and free energy at 200, 300 and 400 °C with each gas at 1 bar, in eV": {"rev-vdW-DF2": [-3.67, -4.13, -4.22, -4.3], "r²SCAN+rVV10": [-3.79, -4.25, -4.34, -4.42], "optB88-vdW": [-3.68, -4.13, -4.22, -4.31], "RPBE": [-2.6, -3.05, -3.14, -3.23]}, "agreement": "The functionals agree on the sign at 300 °C, where they differ by up to 1.20 eV, or 30% of its mean size."}, "H2O": "none"}, "decomposition_in_the_gas": {"method": "Single points in Gaussian bases in our DFT code, on PBE0-D3(BJ) structures, for the single steps that a search with the learned potential OrbMol-v2 found likeliest. Saddles have transition-state theory's rates, and bonds that break without one a ceiling, from rejoining at every collision. The rates are for 10 Pa of the vapour in 100 Pa of N2, and are forward ones alone, so less is lost where the products rejoin. Surfaces, chains and routes of several steps aren't counted, and can be far faster. Against 5 measured rates of silanes' and aluminium alkyls' eliminations at high pressure, the rates were off by a mean factor of 18.1 in ωB97M-V, 19.8 in PBE0-D3(BJ) and 86.0 in r²SCAN-D4. As free-energy barriers, in ωB97M-V, 8 differences between them of over 0.2 eV (0.68 on average) were 29% off, and 100% had the right sign. So ωB97M-V missed our pass mark (tenfold, with differences under 50% off and 85% right in sign). No transition metal's rate was checked, nor the slowing at low pressure. These rates aren't in the simulation.", "IrCp(CO)2": {"fastest_at_400_°C": "IrCp(CO)2 → IrCp(CO) + CO", "doubts": ["Some of these results are doubtful; see the notes after them."], "log10 of a ceiling on the calculated channels' forward rate per second at 200, 300 and 400 °C": {"ωB97M-V": [-11.3, -6.1, -2.4], "PBE0-D3(BJ)": [-14.3, -8.5, -4.5], "r²SCAN-D4": [-14.4, -8.6, -4.6], "ωB97M(2)": [-14.0, -8.3, -4.4], "CCSD(T)": [-12.7, -7.2, -3.4]}, "notes_on_the_results": {"doubts": ["The fastest channel, IrCp(CO)2 → IrCp(CO) + CO, needs a change of spin, so its real rate may be lower by many powers of ten."]}}, "H2O": {"fastest_at_400_°C": "H2O → OH + H", "log10 of a ceiling on the calculated channels' forward rate per second at 200, 300 and 400 °C": {"ωB97M-V": [-45.4, -36.0, -29.4], "PBE0-D3(BJ)": [-44.1, -35.0, -28.5], "r²SCAN-D4": [-44.1, -34.9, -28.5], "ωB97M(2)": [-45.7, -36.3, -29.6], "CCSD(T)": [-45.7, -36.3, -29.6]}}}}, "simulated_growth": {"about": "Simulated every 25 °C. Growth is the metal's atoms a nm² in the last cycle, and counts from 0.15. It's unlimited, as in chemical vapour deposition, if it's over 30 or if a dose of the precursor by itself still deposits over a quarter as much after 200 to 1,900 s of it, on the shared steps, which lack any traps or routes that this cycle's add. That deposit may then still be changing, by tenfold or more. What one reactant deposits otherwise is named at about that share, and etching is a net loss of the metal. Such rates assume an endless supply of gas. Self-limited growth needn't be saturated, since the cycle may clear the residues that stop a reactant by itself. A window is where growth is self-limited, the metal's share of the deposit is within 9 at.% of the film's, the precursor doesn't go on depositing with its residues, and no foreign solid is named. One is named only if it's favoured at the end of every dose (in unlimited growth, of the precursor's), among the elements and the incomplete set of compounds, nearly all binary, that were calculated. The face also has to hold over one atom a nm² of each of its foreign elements, even if only in whole ligands, so a solid may be favoured within a window too. Of several, the one that gains most for each of its atoms is named, though another may be more stable. Where the cycles swing, and no solid passes that test in all of them, one that passes it in over half of them is named. Wherever growth passed those tests as self-limited, up to five cycles were also run with the precursor's dose 100 times as long, and likewise with that of any co-reactant with Al or Zn. The precursor's part of a deposit is its metal, and that co-reactant's is all the rest. Unless that part was then under 4.5 atoms a nm², or under 7.5 times the usual growth, whole runs followed with the dose 10 and 100 times as long, and one that swings gives its mean. A rise from one length to the next is steep if each usual dose's length adds over 0.15 atoms a nm², and over a quarter of the usual growth. Growth doesn't count as self-limited where that part passes 45 atoms a nm² (80 for the precursor on a metal, with a co-reactant of Si or B, or with one of Al or Zn where the precursor alone deposits under 0.15) with or after a steep rise, even if it then levels off. Where the hundredfold dose gave under 45, but over 13.5 and over 22.5 times the usual growth, a dose 1,000 times as long was run too, which counts only if its own rise is steep. All those runs start from the clean face, which a longer dose can poison sooner, so a rise can be missed. The amounts are given up to 400 °C, and not for the further runs. All four functionals put every checked deposition from a halide, a carbonyl or RuO4 too far uphill, by about half of its enthalpy's mean size, so a lack of growth, or etching, may be false even where they agree.", "doubt": "As the precursor lands, a ligand already lets go of much of its hold on the metal, so its binding includes that, and its first barriers aren't those of the whole molecule. Whether a search finds such a form is partly chance, and can make similar precursors' binding differ by over 2 eV. The precursor's carbon has no sink in the model's main runs, so any that stays shuts the face, and limits the growth by assumption. A lack of deposition by the precursor alone, or a window's upper end, is therefore no sign that it's stable. In the other limit, if its carbon can also become graphite with no barrier, which may be too easy, the precursor alone first goes on depositing at 250 °C in rev-vdW-DF2. Only bare C atoms and chains become graphite, so any other fragments can jam the face, and delay that by over 100 K. At 275 °C in optB88-vdW, where no growth is given, Ir starts to deposit within 200 more cycles, though perhaps not as the pure film. A functional was run so long at one temperature at most, so growth may start late at others too. At 225 to 250 °C in rev-vdW-DF2; 300 to 325 °C in optB88-vdW the cycles don't settle, but swing, and their mean is given. Such swings need the model's uniform layer, and may not be real. Whether rev-vdW-DF2 has a window rests on which adsorbates are assumed to crowd each other.", "rev-vdW-DF2": {"outcomes": {"50 to 225 °C": "no growth of Ir, with solid C favoured", "250 to 650 °C": "self-limited growth"}, "°C": [100, 150, 200, 250, 300, 350, 400], "Ir in a cycle": [0, 0, 0, 2.0, 3.5, 3.4, 3.4], "Ir from the precursor alone, with no sink for its carbon": [0.021, 0, 0, 0, 0, 0, 0], "Ir from the precursor alone, if its residues can form solids, and its carbon graphite, with no barrier": [0.021, 0, 0, 2.1, 4.1, 8.4, 53], "still_changing_in_the_last_cycle": "200 °C", "where_the_layer_swings_from_cycle_to_cycle_so_that_the_last_ones'_mean_is_given": "225 to 250 °C", "C left in broken ligands by its first dose": [10, 14, 17, 17, 17, 16, 16], "at_225_°C_where_the_cycles_give_no_growth": {"left_on_each_nm2": {"O*": 7.4, "CHCCHC*": 3.9, "CCHCHCHC*": 0.14, "CHC*": 0.051}}}, "r²SCAN+rVV10": {"outcomes": {"50 to 250 °C": "no growth of Ir, with solid C favoured", "275 to 600 °C": "self-limited growth", "625 to 650 °C": "growth; the deposit rises steeply with a longer dose of IrCp(CO)2, to several layers"}, "°C": [100, 150, 200, 250, 300, 350, 400], "Ir in a cycle": [0, 0, 0, 0, 3.5, 3.5, 3.4], "Ir from the precursor alone, with no sink for its carbon": [0.013, 0, 0, 0, 0, 0, 0], "Ir from the precursor alone, if its residues can form solids, and its carbon graphite, with no barrier": [0.013, 0, 0, 1.7, 3.6, 5.5, 25], "earlier_cycles_that_did_grow_where_the_last_doesn't,_if_ten_or_more": {"250 °C": 12}, "C left in broken ligands by its first dose": [9.7, 11, 17, 17, 17, 16, 16], "at_250_°C_where_the_cycles_give_no_growth": {"left_on_each_nm2": {"O*": 7.5, "CHCCHC*": 3.9, "CHCHC*": 0.25, "CHCHCCH*": 0.089}, "most_limiting_step": "CCO* → CO* + C*, in the dose and purge of H2O. Its barrier on the bare face is 0.61 eV. Made ten times faster both ways, it raises the growth a few cycles later from 0.0035 to 0.11, the most of 16 tried that pile up no residue. Over the last 20 of 200 more cycles the mean growth is 0.11 with that haste, and 0.0046 without."}}, "optB88-vdW": {"outcomes": {"50 to 250 °C": "no growth of Ir, with solid C favoured", "275 °C": "no growth of Ir", "300 to 325 °C": "self-limited growth, with solid C favoured", "350 to 525 °C": "self-limited growth", "550 to 600 °C": "growth; the deposit rises steeply with a longer dose of IrCp(CO)2, to several layers", "625 to 650 °C": "unlimited growth, with solid C favoured"}, "°C": [100, 150, 200, 250, 300, 350, 400], "Ir in a cycle": [0, 0.015, 0, 0, 0.39, 3.9, 4.3], "Ir from the precursor alone, with no sink for its carbon": [0, 0.015, 0, 0, 0, 0, 0.026], "Ir from the precursor alone, if its residues can form solids, and its carbon graphite, with no barrier": [0, 0.015, 0, 0, 0, 2.0, 31], "still_changing_in_the_last_cycle": "150 °C", "earlier_cycles_that_did_grow_where_the_last_doesn't,_if_ten_or_more": {"175 °C": 10}, "where_the_layer_swings_from_cycle_to_cycle_so_that_the_last_ones'_mean_is_given": "300 to 325 °C", "C left in broken ligands by its first dose": [6.9, 2.1, 5.7, 20, 20, 18, 16], "at_275_°C_where_the_cycles_give_no_growth": {"left_on_each_nm2": {"O*": 7.6}, "Ir in a cycle, as the mean of the last 20 of 200 more": 0.26}}, "RPBE": {"outcomes": {"50 to 300 °C": "no growth of Ir, with solid C favoured", "325 °C": "self-limited growth, with solid C favoured", "350 to 650 °C": "self-limited growth"}, "°C": [100, 150, 200, 250, 300, 350, 400], "Ir in a cycle": [0, 0, 0, 0, 0.12, 1.5, 3.8], "Ir from the precursor alone, with no sink for its carbon": [0, 0, 0, 0, 0.027, 0, 0], "Ir from the precursor alone, if its residues can form solids, and its carbon graphite, with no barrier": [0, 0, 0, 0, 0.039, 0.59, 4.3], "C left in broken ligands by its first dose": [0.46, 0.11, 0.035, 0.065, 0.24, 2.0, 7.1], "at_300_°C_where_the_cycles_give_no_growth": {"left_on_each_nm2": {"O*": 5.7, "Ir(Cp)*": 3.2}}}, "rev-vdW-DF2, if every adsorbate crowds every other": {"50 to 475 °C": "no growth of Ir, with solid C favoured", "500 to 550 °C": "unlimited growth, with solid C favoured", "575 to 650 °C": "self-limited growth, with solid C favoured"}}, "one_simulated_cycle": {"about": "Cycle 5 of rev-vdW-DF2's simulation at 325 °C, on each nm². Only the largest amounts are given.", "doses": [{"dose": "IrCp(CO)2", "gases_given_off_less_taken_up": {"CO2(g)": 6.7, "IrCp(CO)2(g)": -3.4, "H2(g)": 2.4, "H2O(g)": 1.0, "C2H2(g)": 0.29, "CO(g)": 0.19, "CH2CHCCH(g)": 0.016}, "left_after_its_purge": {"CCHCHCHC*": 2.5, "CHCHC*": 0.61, "CHCCHC*": 0.51, "C*": 0.35}}, {"dose": "H2O", "gases_given_off_less_taken_up": {"H2(g)": 45, "H2O(g)": -41, "CO2(g)": 16, "CO(g)": 0.018}, "left_after_its_purge": {"O*": 7.7}}]}, "simulated_window_up_to_400_°C": {"rev-vdW-DF2": "250 to 400 °C", "r²SCAN+rVV10": "275 to 400 °C", "optB88-vdW": "350 to 400 °C", "RPBE": "350 to 400 °C", "agreement": "All have one, and share 350 to 400 °C.", "rev-vdW-DF2, if every adsorbate crowds every other": "none", "rev-vdW-DF2, if the steps whose tops weren't found have no barrier": "250 to 400 °C", "what the precursor's own deposition leaves of each window if its carbon can also become graphite with no barrier": {"rev-vdW-DF2": "none", "r²SCAN+rVV10": "none", "optB88-vdW": "none", "RPBE": "none"}, "caveat": "Within rev-vdW-DF2's window, a long dose of the precursor by itself favours solid C. It might go on decomposing on that solid, which the model can't show, so a real window may end far lower.", "solids_within_a_cycle": "At 325 °C rev-vdW-DF2 favours solid C after IrCp(CO)2, by 1.31 eV an atom. The model keeps such atoms on top, for another dose to remove, so a real film may be less pure, or that solid.", "self-limited growth, without the window's other conditions": {"rev-vdW-DF2": "250 to 400 °C", "r²SCAN+rVV10": "275 to 400 °C", "optB88-vdW": "300 to 400 °C", "RPBE": "325 to 400 °C"}}}